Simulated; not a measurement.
{"formula": "SrAgSbS3", "space_group": "P2_1/m", "property": "Mössbauer parameters", "of": {"nucleus": "121Sb"}, "method": {"name": "r²SCAN", "program": "dft", "known_error": "In our tests its isomer shifts missed 16 measured ones by 0.5 mm/s on average, and its quadrupole couplings missed 83 measured ones of various elements, three of them Sb's, by 10% in the median."}, "notes": ["The parameters are for atoms at rest. Velocities are for the γ ray of 37.13 keV. The coupling is eQVzz, for the ground level's tabulated quadrupole moment Q of −543 mb (Stone, IAEA, INDC(NDS)-0833, 2021).", "The isomer shift is against InSb, from the density at the nucleus by a straight line that is fitted to the measured shifts of 16 sites. In our tests that line put InSb itself at +0.47 mm/s, and not at zero. How well it ranks similar crystals hasn't been tested.", "Spin–orbit coupling is left out, which can move the gradients at and beside Sb. In our tests it moved some heavy elements' by next to nothing, and Bi's in Bi₂Se₃ by over half.", "The remaining notes are on the crystal's structure and ground state.", "r²SCAN puts Cu's and Ag's filled d levels too high, so such a compound's gap is typically 0.6 to 1.1 eV too narrow, and can close."], "structure": {"cell": {"a": 8.255, "b": 4.039, "c": 8.995, "beta": 104.04}, "sites": [["Ag", "2e", 0.0967, 0.25, 0.0898], ["Sr", "2e", 0.2009, 0.25, 0.7484], ["Sb", "2e", 0.6777, 0.25, 0.6469], ["S", "2e", 0.1076, 0.25, 0.384], ["S", "2e", 0.5664, 0.25, 0.3549], ["S", "2e", 0.7541, 0.25, 1.0007]], "relaxed_in": "r²SCAN", "starting_structure": "a calculated one from the Alexandria database"}, "values": {"sites": {"Sb": {"isomer_shift_mm_per_s": -8.39, "quadrupole_coupling_mm_per_s": 5.29, "Vzz_1e21_V_per_m2": -12.1, "asymmetry": 0.03, "Vzz_axis": "towards a neighbouring S"}}}, "ground_state": {"method": "r²SCAN", "program": "dft", "energy_above_hull_meV_per_atom": 99, "magnetic_order": "none"}, "notes_on_the_results": {"notes": ["By Löwdin's projections, Sb's valence shell holds 1.92 s and 2.27 p electrons, of which the p orbital along the axis of Vzz holds 0.80 electrons, and the two across it 0.73 each on average. These counts move charge from anions to cations, so they compare only between sites with like neighbours, and to about 0.03 electron. In our tests an imbalance of under 0.2 electron followed the gradient poorly. In a few test crystals an s electron was worth about −19 mm/s of shift, and a p electron +1."]}, "run_times": {"this_property": ["r²SCAN single point with electric field gradients (12 atoms, 144 k-points): 19 s on 4 vCPUs (AMD EPYC).", "r²SCAN single point (12 atoms, 144 k-points): 32 s on 4 vCPUs (AMD EPYC).", "Together these used 3.4 vCPU-minutes."]}}